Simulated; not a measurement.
{"formula": "Cs2NiH4F10", "space_group": "P2_1/c", "property": "relaxed structure and formation energy", "method": {"name": "r²SCAN+U (U = 2.4 eV on Ni)", "program": "dft", "known_error": "On oxides and halides with a U in our tests, it missed measured formation enthalpies by 0.03 eV per atom and volumes by 1% on average. Its competing phases and elements may have used any of our builds. Put on one zero, their energies agreed within 0.13 meV per atom in nine of ten, but about one magnetic run in fifty ended in another state."}, "notes": ["A learned potential took the relaxation's first steps, and DFT finished it. No distortion of lower symmetry was looked for, except any that an order of spins or orbitals brings, so the crystal may be unstable against one.", "The hull is built from a list of measured and predicted phases of these elements, in the same method. Most of those were relaxed by a learned potential and then loosely by DFT, which in a few left the potential's cell as it was.", "The energies of the metals with a U, and of O₂, F₂ and Cl₂, each have a shift that is fitted to measured formation enthalpies.", "In our tests on fluorides of Cr and Co, the method favoured the metal's higher valence by about 0.2 eV per metal atom, which bears on the energy above the hull.", "The formation energy leaves out zero-point energy, which matters with so much hydrogen.", "A label such as H1 counts that element's sites, in the structure's order.", "The formation energy is relative to bcc Cs, Ni's fitted energy, H₂ molecules and F₂'s fitted energy.", "Our list of phases has no other structure of this formula, so none was compared.", "In a compound of low-spin Fe, Co or Ni without moments, the gap in r²SCAN+U can be too wide as well as too narrow."], "caution": "Some of these results are doubtful; see the notes after them.", "structure": {"cell": {"a": 7.649, "b": 6.699, "c": 10.389, "beta": 114.45}, "sites": [["Cs", "4e", 0.3686, 0.226, 0.8433], ["Ni", "2a", 0, 0, 0], ["H", "4e", 0.1587, 0.6223, 0.9935], ["H", "4e", 0.2313, 0.7082, 0.7534], ["F", "4e", 0.0181, 0.7187, 0.409], ["F", "4e", 0.0319, 0.6461, 0.6516], ["F", "4e", 0.2526, 0.03, 0.067], ["F", "4e", 0.2527, 0.5224, 0.0428], ["F", "4e", 0.3581, 0.7581, 0.3216]], "relaxed_in": "r²SCAN+U (U = 2.4 eV on Ni)", "before_relaxation": {"source": "a guess, made by putting other elements into another crystal's structure, and relaxing or resizing it with learned potentials", "space_group": "P2_1/c", "cell": {"a": 7.705, "b": 7.096, "c": 10.488, "beta": 116.77}, "sites": [["Cs", "4e", 0.3614, 0.2245, 0.841], ["Ni", "2a", 0, 0, 0], ["H", "4e", 0.1705, 0.6299, 0.9948], ["H", "4e", 0.2255, 0.6997, 0.7545], ["F", "4e", 0.0095, 0.7329, 0.438], ["F", "4e", 0.0433, 0.5865, 0.6717], ["F", "4e", 0.2553, 0.0278, 0.0615], ["F", "4e", 0.2663, 0.5311, 0.0236], ["F", "4e", 0.3425, 0.7298, 0.3079]]}}, "values": {"formation_energy_eV_per_atom": -2.075, "energy_above_hull_meV_per_atom": 0, "band_gap_eV": 2.66, "gap_is_direct": true, "least_direct_gap_eV": 2.66, "density_g_per_cm3": 3.55, "volume_Å3_per_atom": 14.25, "magnetic_order": "none", "dimensions_of_bonding": 3, "is_polar": false, "nearest_neighbours_Å": {"H–F": 0.96, "Ni–F": 1.77, "Cs–F": 3.06}, "neighbours": {"Cs": "12 F at 3.06 to 3.46 Å [1 more F at 3.78 Å]", "Ni": "6 F (2 at 1.77 and 4 at 1.78 Å) [NiF₆ octahedron]", "H1 and H2": "1 F at 0.96 Å, facing 1 F at 1.51 Å (F–H···F 176 to 177°)", "F1 and F2": "1 H at 1.51 Å (bonded to another atom), 1 Ni at 1.78 Å and 1 Cs at 3.06 to 3.13 Å", "F3": "1 Ni at 1.77 Å and 3 Cs (2 at 3.10 and 1 at 3.16 Å)", "F4": "1 H at 0.96 Å and 3 Cs (1 at 3.13, 1 at 3.25 and 1 at 3.32 Å)", "F5": "1 H at 0.96 Å and 4 Cs at 3.21 to 3.46 Å"}, "shortest_distances_of_other_pairs_Å": {"Cs–Ni": 3.96}, "lowest_mixture_of_other_formulas": [{"formula": "Cs2NiF6", "space_group": "Fm-3m", "share_of_atoms": 0.529, "formation_energy_eV_per_atom": -2.425, "structure_is_from": "the Materials Project"}, {"formula": "HF", "space_group": "Cmc2_1", "share_of_atoms": 0.471, "formation_energy_eV_per_atom": -1.657, "structure_is_from": "our own calculations"}], "energy_above_that_mixture_meV_per_atom": -12}, "notes_on_the_results": {"notes": ["The crystal's relaxation moved far from the starting structure.", "No lower state came from starting with parallel spins.", "Occupations of the d shells' natural orbitals, out of 1 for each spin, with U = 2.4 eV on Ni: Ni, 1.00 × 3, 0.47, 0.45 in both spins.", "A run that starts from free atoms' orbitals, with high parallel spins, ends instead in another insulating state with moments of 1.5 μB. That lies 77 meV per atom above the lowest state that a search of the orbitals finds, with both on a starting guess that a learned potential had relaxed and DFT hadn't.", "The band gap is direct, at Γ. The conduction bands are as low at the zone-boundary point k = (0.5, 0, 0), to within 0.01 eV. Here k is in the reciprocal axes of the conventional cell."]}, "run_times": {"relaxation_and_ground_state": ["The learned potential PET-OMat, first guess at the structure, which DFT may not use (34 atoms): 12 s on 4 vCPUs (AMD EPYC).", "r²SCAN+U single point, 4 runs (34 atoms): from 12 s (24 k-points, spin-polarised) to 20 s (80 k-points) on 16 vCPUs (Intel Xeon), summing to 66 s.", "r²SCAN+U search for the lowest filling of the orbitals, 2 runs (34 atoms, 9 k-points, spin-polarised, light settings): 3.0 to 5.1 min each on 4 vCPUs (Intel Xeon).", "r²SCAN+U relaxation (34 atoms, 24 k-points, 11 steps): 26 s on 16 vCPUs (Intel Xeon).", "r²SCAN+U single point with band energies, 2 runs (34 atoms, 80 k-points): 20 s (bands at 21 k-points) and 45 s (bands at 73 k-points) on 16 vCPUs (Intel Xeon).", "Together these used 75 vCPU-minutes."]}}